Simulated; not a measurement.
{"formula": "MgVO(AsO4)", "space_group": "P2_12_12_1", "property": "lattice thermal conductivity", "of": {"temperature_K": 300}, "method": {"name": "the phonons' Boltzmann equation with three-phonon, four-phonon and isotope scattering but none by spins, and wave-like tunnelling between branches, on forces from r²SCAN", "program": "The DFT code, phono3py 4.13 and FourPhonon 1.3, with our own scripts for the force constants", "known_error": "In our test of r²SCAN near 300 K on 44 crystals that are bonded in three dimensions, it lay typically 13% above single crystals' measured values and 50% above polycrystals', and one in ten was off by a factor of 2. None of those was a metal or a magnet, or held hydrogen."}, "notes": ["The crystal is taken as perfectly ordered, and any mixing of its elements on one kind of site, as in a solid solution, would usually lower the conductivity, and greatly if their masses differ widely.", "The conductivity is a mean over directions, for the perfect lattice as it is at 0 K, whether or not that survives to this temperature.", "The force constants were fitted to the forces in 36 randomly displaced supercells, with Born charges found by perturbation theory with PBEsol+U, on the crystal as relaxed in that, with a U of 2.4 eV on V.", "The strongest bonds set the cubic forces' share, which says little of a loosely held atom.", "The carriers' medians are weighted by the heat that each mode carries, and that of the free path needn't be the product of the other two. These medians follow whichever modes still carry the heat, so more scattering can raise them.", "Branches are counted from the lowest at each wavevector.", "The phonons' mesh has 175 wavevectors, and a listed mode's share of the heat is that of all its equivalent wavevectors together. The modes nearest Γ also stand for the longer waves that the mesh misses, so their shares, and those of the lowest frequencies, depend on the mesh. The four-phonon rates are sampled at random, so the lifetime and share of a mode that is scattered mostly that way can be far off.", "Tunnelling between branches is in the conductivity, and is left out of the shares of the heat and of the medians.", "An element's sites are numbered in the order in which the structure lists them.", "The heat capacity and the diffusivity too are the vibrations' alone.", "Wavevectors q are in the reciprocal axes of the conventional cell.", "The remaining notes are on the crystal's structure and ground state.", "r²SCAN can choose the wrong magnetic order, or give one to a crystal that really has none."], "caution": "The crystal's structure or ground state is in some doubt; see the notes after the results.", "structure": {"cell": {"a": 6.031, "b": 8.139, "c": 8.254}, "sites": [["Mg", "4a", 0.1242, 0.162, 0.3217], ["V", "4a", 0.2417, 0.7566, 0.4915], ["As", "4a", -0.0014, 0.076, 0.6909], ["O", "4a", -0.0009, 0.1507, 0.1058], ["O", "4a", 0.011, 0.3824, 0.8862], ["O", "4a", 0.0256, 0.2109, 0.5403], ["O", "4a", 0.2381, 0.6257, 0.7112], ["O", "4a", 0.2207, 0.0649, 0.8196]], "relaxed_in": "r²SCAN", "starting_structure": "a calculated one from the Materials Project"}, "values": {"conductivity_W_per_m_K": 1.6, "conductivity_by_axis_W_per_m_K": {"a": 1.4, "b": 1.5, "c": 1.9}, "isotopically_pure_conductivity_W_per_m_K": 1.6, "conductivity_in_100_nm_grains_W_per_m_K": 1.5, "conductivity_by_axis_within_one_100_nm_grain_W_per_m_K": {"a": 1.3, "b": 1.3, "c": 1.8}, "frequency_below_which_heat_is_carried_in_100_nm_grains_cm-1": {"50%": 72, "90%": 311}, "percent_of_heat_by_the_lowest_three_branches_in_100_nm_grains": 48, "lattice_thermal_diffusivity_mm2_per_s": 0.68, "isochoric_heat_capacity_MJ_per_m3_K": 2.36, "heat_carriers": {"median_free_path_nm": 3.9, "median_speed_km_per_s": 2.1, "median_lifetime_ps": 2.0, "percent_of_heat_capacity_that_carries_half_the_heat": 2.1}, "frequency_below_which_heat_is_carried_cm-1": {"50%": 64, "90%": 297}, "percent_of_heat_by_frequency_cm-1": {"0 to 50": 39, "50 to 100": 29, "100 to 150": 10, "150 to 200": 5, "200 to 250": 5, "250 to 300": 3, "300 to 350": 3, "350 to 400": 2, "400 to 450": 1, "over 450": 4}, "percent_of_heat_by_branch": {"1": 14, "2": 24, "3": 16, "4": 4, "5": 4, "6": 4, "7 to 96": 34}, "modes_that_carry_the_most_heat": [{"branch": 2, "at": "q = (0, 1/5, 0)", "equivalent_wavevectors": 2, "frequency_cm-1": 29, "speed_km_per_s": 3.5, "lifetime_ps": 27, "percent_of_heat": 7.2}, {"branch": 2, "at": "q = (1/7, 0, 0)", "equivalent_wavevectors": 2, "frequency_cm-1": 27, "speed_km_per_s": 3.3, "lifetime_ps": 15, "percent_of_heat": 3.2}, {"branch": 3, "at": "q = (0, 1/5, 0)", "equivalent_wavevectors": 2, "frequency_cm-1": 38, "speed_km_per_s": 4.4, "lifetime_ps": 7.4, "percent_of_heat": 3.0}, {"branch": 2, "at": "q = (1/7, 1/5, 1/5)", "equivalent_wavevectors": 8, "frequency_cm-1": 42, "speed_km_per_s": 3.0, "lifetime_ps": 5.3, "percent_of_heat": 3.0}, {"branch": 1, "at": "q = (1/7, 0, 0)", "equivalent_wavevectors": 2, "frequency_cm-1": 22, "speed_km_per_s": 2.2, "lifetime_ps": 20, "percent_of_heat": 2.0}, {"branch": 2, "at": "q = (0, 0, 1/5)", "equivalent_wavevectors": 2, "frequency_cm-1": 29, "speed_km_per_s": 3.4, "lifetime_ps": 8.0, "percent_of_heat": 1.9}, {"branch": 1, "at": "q = (0, 0, 1/5)", "equivalent_wavevectors": 2, "frequency_cm-1": 26, "speed_km_per_s": 2.9, "lifetime_ps": 10, "percent_of_heat": 1.8}, {"branch": 2, "at": "q = (1/7, 1/5, 0)", "equivalent_wavevectors": 4, "frequency_cm-1": 37, "speed_km_per_s": 2.8, "lifetime_ps": 5.9, "percent_of_heat": 1.6}], "heat_capacity_weighted_anharmonic_linewidth_percent_of_frequency": 3.4, "cubic_forces_at_classical_thermal_displacements_percent_of_harmonic": 16, "four_phonon_percent_of_heat_carrying_phonons_scattering": 20, "tunnelling_percent_of_conductivity": 35}, "ground_state": {"method": "r²SCAN", "program": "dft", "energy_above_hull_meV_per_atom": 167, "magnetic_order": "antiferromagnetic"}, "notes_on_the_results": {"notes": ["The forces are those of the antiferromagnetic state that was calculated, at 0 K. Its spins then have less symmetry than the crystal, so the fit averages the force constants over their domains, and misses the harmonic forces by 1.0%. Heat that the spins carry is left out, and so is their scattering of phonons. That scattering would lower the lattice's part, above all where the spins are disordered. In our test at 300 K, MnF₂, MnO and MnTe, and NiO and Fe₂O₃ with a U, came out at 0.7 to 1.4 times their measured conductivities, but Cr₂O₃ at 3.4 times.", "The conductivity would be 21% higher without four-phonon scattering, and 1% lower in the relaxation-time approximation.", "Our own correction for the longest sound waves, which phono3py's mesh samples poorly, gives 9% of the conductivity.", "The grains' walls are taken to scatter every phonon. The conductivity in grains includes 0.56 W/(m K) of tunnelling, which was calculated again with the walls' scattering added to the modes' widths. The values by axis within one grain include tunnelling.", "Tunnelling isn't calculated again for the mean values without four-phonon scattering and with one isotope of each element, but is held at 0.56 W/(m K).", "By the fitted force constants, the lowest optical mode at Γ is 50 cm⁻¹, with 71% of its kinetic energy on O (47% on O3 and 10% on O5) and 19% on Mg; and the lowest mode of the waves that double the cell, at q = (1/2, 0, 0), is 15 cm⁻¹, with 40% of its kinetic energy on O (13% on O4 and 11% on O3), 32% on As and 21% on Mg. Under 40 cm⁻¹ the fit can be off by tens of cm⁻¹, and can hide a weak instability. A mode can be low because its atoms are heavy, so these shares needn't show which atom is held most loosely. But a separate calculation by frozen waves gave 31 cm⁻¹ for the lowest mode of the waves that double the cell. So at least one of the two calculations is off there, and the conductivity may be too.", "A separate calculation of its harmonic spectrum, by frozen waves, found no imaginary mode at its own wavevectors.", "The remaining notes are on the crystal's structure and ground state.", "In its magnetic order, a distortion shifts atoms by up to 0.03 Å, which is averaged out in the structure that is given.", "Without a U, the gap in r²SCAN of a compound with moments on an open d shell can be several times too narrow."]}, "run_times": {"this_property": ["Drawing of randomly displaced supercells: 8 s on 4 vCPUs (Intel Xeon).", "r²SCAN single point, 40 runs (spin-polarised): from 2.2 min (192 atoms, 4 k-points) to 23 min (320 atoms, 2×2×2 k-mesh) on 16 vCPUs, summing to 4.0 h.", "PBEsol+U single point, 3 runs (64 atoms, spin-polarised): from 23 s to 44 s (both of those: 18 k-points) on 16 vCPUs, summing to 1.8 min.", "PBEsol+U search for the lowest filling of the orbitals (64 atoms, 6 k-points, spin-polarised, light settings): 4.1 min on 16 vCPUs (AMD EPYC).", "PBEsol+U relaxation (64 atoms, 18 k-points, spin-polarised, 7 steps): 59 s on 16 vCPUs (AMD EPYC).", "PBEsol+U single point with band energies, 3 runs (64 atoms, 54 k-points, spin-polarised): from 62 s (bands at 19 k-points) to 76 s (bands at 27 k-points) on 16 vCPUs, summing to 3.4 min.", "PBEsol+U DFPT permittivity and Born charges with their ground state (64 atoms, 24 k-points, further k-points of its own for the field's response, spin-polarised): 5.6 min on 16 vCPUs (Intel Xeon).", "phono3py and FourPhonon, phonon Boltzmann transport with three-phonon scattering and randomly sampled four-phonon processes, after a fit of force constants to given forces (32 atoms, 175 three-phonon q-points): 15 min on 16 vCPUs (AMD EPYC).", "Together these used 71 vCPU-hours."]}}